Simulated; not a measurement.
{"series": "Hf0.75Zr0.25O2 with 4 X on cation sites and 2 anion vacancies, in a cell of 32 formula units, stress-free", "what_changes": "the element X", "about": "These values are gathered from the members' own records, and the series may have further members that aren't given here. A pair of members is compared in the methods that have both. The methods disagree on it if two put it in opposite orders, each by more than any stated margin, and it's otherwise too close to tell if one is within that margin. Signs are counted likewise. A percentage is null where the mean size is within the margin. Agreement between methods doesn't show that they're right.", "quantities": [{"quantity": "the monoclinic (P2₁/c) phase's energy over the polar phase's, in meV per formula unit", "methods_and_checks": ["DFT, from structures that the learned potential PET-MAD proposed. Each semilocal functional has its own relaxations, and any other method is a single point on those of r²SCAN+rVV10. The nearest checks against measurements follow, for r²SCAN+rVV10. The tetragonal phase's energy over the monoclinic's at 0 K, against the heats of that change in hot HfO2 and ZrO2: 28% too high on 2 values (mark 30%); the change is 98% off. This missed our marks. Whether the dopants with which one lab found a high remanent polarisation (Y, La, Sr, Ba, Nd, Sm and Er) favour polar over monoclinic HfO2, at 6.25%, more than those with a low one (Al, Ga, In, Mg, Co and Ni): 42 of 42 pairs go the right way. This met our marks. The order within either group wasn't tested. Which way HfO2's phases move with more Y, Sr, Ba, Mg or Ce, against experiment: 5 of 6 go the right way. This met our marks. The wrong one is Mg's."], "members": [{"member": "Al", "r²SCAN": -61.3, "PBEsol": -61.4, "LDA": -51.3, "HSE06": -72.7}, {"member": "Y", "r²SCAN": -31.6, "PBEsol": -30.8, "LDA": -17.2, "HSE06": -41.6}, {"member": "La", "r²SCAN": -18.4, "PBEsol": -17.7, "LDA": -3.6, "HSE06": -29.8}, {"member": "Gd", "r²SCAN": -28.4, "PBEsol": -27.7, "LDA": -14.6}, {"member": "Ga", "r²SCAN": -32.3, "PBEsol": -31.8, "LDA": -22.4, "HSE06": -42.5}, {"member": "Sc", "r²SCAN": -54.3, "PBEsol": -52.5, "LDA": -38.7, "HSE06": -62.9}]}, {"quantity": "the tetragonal (P4₂/nmc) phase's energy over the polar phase's, in meV per formula unit", "methods_and_checks": ["DFT, from structures that the learned potential PET-MAD proposed. Each semilocal functional has its own relaxations, and any other method is a single point on those of r²SCAN+rVV10. The nearest checks against measurements follow, for r²SCAN+rVV10. The tetragonal phase's energy over the monoclinic's at 0 K, against the heats of that change in hot HfO2 and ZrO2: 28% too high on 2 values (mark 30%); the change is 98% off. This missed our marks. Whether the dopants with which one lab found a high remanent polarisation (Y, La, Sr, Ba, Nd, Sm and Er) favour polar over monoclinic HfO2, at 6.25%, more than those with a low one (Al, Ga, In, Mg, Co and Ni): 42 of 42 pairs go the right way. This met our marks. The order within either group wasn't tested. Which way HfO2's phases move with more Y, Sr, Ba, Mg or Ce, against experiment: 5 of 6 go the right way. This met our marks. The wrong one is Mg's."], "members": [{"member": "Al", "note": "Its own record lists a doubt. The cell that is listed as tetragonal is so only on average. It has distorted with the cell's own period, and only 52% of the Hf and Zr that could have eight bonds keep them. An undistorted tetragonal phase would lie higher.", "r²SCAN": -39.6, "PBEsol": -41.1, "LDA": -48.8, "HSE06": -41.3}, {"member": "Y", "note": "Its own record lists a doubt. Of the Hf and Zr that could have eight bonds in the tetragonal cell, fewer keep them in r²SCAN (38%) than in r²SCAN+rVV10 (90%). So that cell has distorted there, and part of the difference between the functionals is one of structure.", "PBEsol": -6.1, "LDA": -22.7, "HSE06": -2.7}, {"member": "La", "note": "In r²SCAN+rVV10 the tetragonal cell is nearer to the cubic phase than to the tetragonal one. Its own record lists a doubt. The cell that is listed as tetragonal is so only on average. It has distorted with the cell's own period, and only 48% of the Hf and Zr that could have eight bonds keep them. An undistorted tetragonal phase would lie higher.", "r²SCAN": -16.8, "PBEsol": -22.4, "LDA": -34.0, "HSE06": -20.6}, {"member": "Gd", "note": "In r²SCAN+rVV10 the tetragonal cell is nearer to the cubic phase than to the tetragonal one. Its own record lists a doubt. Of the Hf and Zr that could have eight bonds in the tetragonal cell, fewer keep them in r²SCAN (38%) than in r²SCAN+rVV10 (81%). So that cell has distorted there, and part of the difference between the functionals is one of structure.", "PBEsol": -6.0, "LDA": -23.4, "HSE06": -2.3}, {"member": "Ga", "note": "Its own record lists a doubt. The cell that is listed as tetragonal is so only on average. It has distorted with the cell's own period, and only 48% of the Hf and Zr that could have eight bonds keep them. An undistorted tetragonal phase would lie higher.", "r²SCAN": -27.4, "PBEsol": -30.7, "LDA": -41.1, "HSE06": -27.2}, {"member": "Sc", "r²SCAN": 17.1, "PBEsol": 10.9, "LDA": -2.1, "HSE06": 14.7}]}, {"quantity": "the polar phase's gap, in eV", "methods_and_checks": ["DFT, from structures that the learned potential PET-MAD proposed. Each semilocal functional has its own relaxations, and any other method is a single point on those of r²SCAN+rVV10. The gap counts a defect's level. The nearest checks against measurements follow. The HSE06 gap, against a film of Hf0.5Zr0.5O2: 6% too high on 1 value (mark 10%). This met our marks."], "members": [{"member": "Al", "r²SCAN+rVV10": 4.32, "r²SCAN": 4.38, "PBEsol": 3.83, "LDA": 3.79, "HSE06": 5.46}, {"member": "Y", "r²SCAN+rVV10": 4.26, "r²SCAN": 4.3, "PBEsol": 3.81, "LDA": 3.81, "HSE06": 5.39}, {"member": "La", "r²SCAN+rVV10": 4.41, "r²SCAN": 4.44, "PBEsol": 3.82, "LDA": 3.77, "HSE06": 5.54}, {"member": "Gd", "r²SCAN+rVV10": 4.24, "r²SCAN": 4.29, "PBEsol": 3.8, "LDA": 3.79, "HSE06": 5.38}, {"member": "Ga", "r²SCAN+rVV10": 4.4, "r²SCAN": 4.44, "PBEsol": 3.85, "LDA": 3.87, "HSE06": 5.54}, {"member": "Sc", "r²SCAN+rVV10": 4.24, "r²SCAN": 4.29, "PBEsol": 3.79, "LDA": 3.73, "HSE06": 5.4}], "agreement": {"margin": 0.03, "all methods": {"on_each_member's_sign": {"agree": 6, "disagree": 0}, "on_each_pair's_order": {"agree": 4, "disagree": 1, "too_close_to_tell": 10}}, "r²SCAN against r²SCAN+rVV10": {"on_each_member's_sign": {"agree": 6, "disagree": 0}, "on_each_pair's_order": {"agree": 11, "disagree": 0, "too_close_to_tell": 4}, "mean_difference": 0.045, "mean_absolute_difference_as_percent_of_the_mean_size": 1.0, "mean_absolute_difference_in_changes_between_members_as_percent_of_their_mean_size": 13.7}, "PBEsol against r²SCAN+rVV10": {"on_each_member's_sign": {"agree": 6, "disagree": 0}, "on_each_pair's_order": {"agree": 4, "disagree": 0, "too_close_to_tell": 11}, "mean_difference": -0.495, "mean_absolute_difference_as_percent_of_the_mean_size": 11.5, "mean_absolute_difference_in_changes_between_members_as_percent_of_their_mean_size": 78.4}, "LDA against r²SCAN+rVV10": {"on_each_member's_sign": {"agree": 6, "disagree": 0}, "on_each_pair's_order": {"agree": 6, "disagree": 1, "too_close_to_tell": 8}, "mean_difference": -0.518, "mean_absolute_difference_as_percent_of_the_mean_size": 12.0, "mean_absolute_difference_in_changes_between_members_as_percent_of_their_mean_size": 87.1}, "HSE06 against r²SCAN+rVV10": {"on_each_member's_sign": {"agree": 6, "disagree": 0}, "on_each_pair's_order": {"agree": 11, "disagree": 0, "too_close_to_tell": 4}, "mean_difference": 1.14, "mean_absolute_difference_as_percent_of_the_mean_size": 26.4, "mean_absolute_difference_in_changes_between_members_as_percent_of_their_mean_size": 12.9}}}, {"quantity": "the barrier to uniform reversal by the tetragonal structure, in meV per formula unit", "methods_and_checks": ["DFT, from structures that the learned potential PET-MAD proposed. Each semilocal functional has its own relaxations, and any other method is a single point on those of r²SCAN+rVV10. A barrier is its top over the starting state, so it leaves out the larger climb from any lower structure on the way. Barriers have no measured values. The nearest checks against measurements follow, for r²SCAN+rVV10. The steepest slope of a uniform reversal's energy against its polarisation, on the route where it's least, against the coercive fields along c of (111) HfO2 films with Ce, Y or Zr: 7.7 times as large on 5 values (mark 50%). This missed our marks. Films switch by nuclei and moving walls."], "members": [{"member": "Al", "note": "No value, as the reversed state relaxed to a structure nearer to the tetragonal phase."}, {"member": "Y", "note": "Its own record lists a doubt. In LDA, the reversed state of the route by the tetragonal structure relaxed to a structure nearer to the tetragonal phase.", "r²SCAN+rVV10": 35.1, "r²SCAN": 37.3, "PBEsol": 32.7, "HSE06": 33.4}, {"member": "La", "note": "No value, as the reversed state relaxed to a structure nearer to the tetragonal phase."}, {"member": "Gd", "note": "Its own record lists a doubt. In LDA, the reversed state of the route by the tetragonal structure relaxed to a structure nearer to the tetragonal phase.", "r²SCAN+rVV10": 39.9, "r²SCAN": 41.7, "PBEsol": 36.7, "HSE06": 38.2}, {"member": "Ga", "note": "No value, as the reversed state relaxed to a structure nearer to the tetragonal phase."}, {"member": "Sc", "r²SCAN+rVV10": 27.6, "r²SCAN": 29.7, "PBEsol": 25.8, "LDA": 22.4, "HSE06": 27.7}], "agreement": {"margin": 2.0, "all methods": {"on_each_member's_sign": {"agree": 3, "disagree": 0}, "on_each_pair's_order": {"agree": 3, "disagree": 0}}, "r²SCAN against r²SCAN+rVV10": {"on_each_member's_sign": {"agree": 3, "disagree": 0}, "on_each_pair's_order": {"agree": 3, "disagree": 0}, "mean_difference": 2.03, "mean_absolute_difference_as_percent_of_the_mean_size": 5.9, "mean_absolute_difference_in_changes_between_members_as_percent_of_their_mean_size": 3.3}, "PBEsol against r²SCAN+rVV10": {"on_each_member's_sign": {"agree": 3, "disagree": 0}, "on_each_pair's_order": {"agree": 3, "disagree": 0}, "mean_difference": -2.47, "mean_absolute_difference_as_percent_of_the_mean_size": 7.2, "mean_absolute_difference_in_changes_between_members_as_percent_of_their_mean_size": 11.4}, "HSE06 against r²SCAN+rVV10": {"on_each_member's_sign": {"agree": 3, "disagree": 0}, "on_each_pair's_order": {"agree": 3, "disagree": 0}, "mean_difference": -1.1, "mean_absolute_difference_as_percent_of_the_mean_size": 3.4, "mean_absolute_difference_in_changes_between_members_as_percent_of_their_mean_size": 14.6}}}, {"quantity": "the barrier to uniform reversal across the cation planes, in meV per formula unit", "methods_and_checks": ["DFT, from structures that the learned potential PET-MAD proposed. Each semilocal functional has its own relaxations, and any other method is a single point on those of r²SCAN+rVV10. A barrier is its top over the starting state, so it leaves out the larger climb from any lower structure on the way. Barriers have no measured values. The nearest checks against measurements follow, for r²SCAN+rVV10. The steepest slope of a uniform reversal's energy against its polarisation, on the route where it's least, against the coercive fields along c of (111) HfO2 films with Ce, Y or Zr: 7.7 times as large on 5 values (mark 50%). This missed our marks. Films switch by nuclei and moving walls."], "members": [{"member": "Al", "note": "No value, as the reversed state distorted past our own limits for counting it as that phase, or changed its variant."}, {"member": "Y", "r²SCAN+rVV10": 174.8, "r²SCAN": 182.8, "PBEsol": 170.4, "LDA": 171.7, "HSE06": 197.7}, {"member": "La", "note": "Its own record lists a doubt. On the route across the cation planes, in r²SCAN+rVV10, r²SCAN, PBEsol and LDA, an atom ends on another site than its own, as when it fills a vacancy. That hop is part of the route's energies and of the charge that it moves.", "r²SCAN+rVV10": 162.7, "r²SCAN": 167.0, "PBEsol": 159.8, "LDA": 164.9, "HSE06": 180.6}, {"member": "Gd", "r²SCAN+rVV10": 171.4, "r²SCAN": 180.0, "PBEsol": 168.3, "LDA": 169.2, "HSE06": 195.8}, {"member": "Ga", "note": "Its own record lists a doubt. On the route across the cation planes, in r²SCAN+rVV10, r²SCAN, PBEsol and LDA, an atom ends on another site than its own, as when it fills a vacancy. That hop is part of the route's energies and of the charge that it moves.", "r²SCAN+rVV10": 154.2, "r²SCAN": 164.9, "PBEsol": 148.2, "LDA": 145.6, "HSE06": 177.8}, {"member": "Sc", "r²SCAN+rVV10": 185.9, "r²SCAN": 192.8, "PBEsol": 182.3, "LDA": 186.1, "HSE06": 209.3}], "agreement": {"margin": 2.0, "all methods": {"on_each_member's_sign": {"agree": 5, "disagree": 0}, "on_each_pair's_order": {"agree": 9, "disagree": 0, "too_close_to_tell": 1}}, "r²SCAN against r²SCAN+rVV10": {"on_each_member's_sign": {"agree": 5, "disagree": 0}, "on_each_pair's_order": {"agree": 10, "disagree": 0}, "mean_difference": 7.7, "mean_absolute_difference_as_percent_of_the_mean_size": 4.5, "mean_absolute_difference_in_changes_between_members_as_percent_of_their_mean_size": 19.2}, "PBEsol against r²SCAN+rVV10": {"on_each_member's_sign": {"agree": 5, "disagree": 0}, "on_each_pair's_order": {"agree": 10, "disagree": 0}, "mean_difference": -4.0, "mean_absolute_difference_as_percent_of_the_mean_size": 2.4, "mean_absolute_difference_in_changes_between_members_as_percent_of_their_mean_size": 9.9}, "LDA against r²SCAN+rVV10": {"on_each_member's_sign": {"agree": 5, "disagree": 0}, "on_each_pair's_order": {"agree": 10, "disagree": 0}, "mean_difference": -2.3, "mean_absolute_difference_as_percent_of_the_mean_size": 1.9, "mean_absolute_difference_in_changes_between_members_as_percent_of_their_mean_size": 33.0}, "HSE06 against r²SCAN+rVV10": {"on_each_member's_sign": {"agree": 5, "disagree": 0}, "on_each_pair's_order": {"agree": 9, "disagree": 0, "too_close_to_tell": 1}, "mean_difference": 22.4, "mean_absolute_difference_as_percent_of_the_mean_size": 13.2, "mean_absolute_difference_in_changes_between_members_as_percent_of_their_mean_size": 18.1}}}, {"quantity": "the barrier on the lowest free path found, in meV per formula unit", "methods_and_checks": ["DFT, from structures that the learned potential PET-MAD proposed. Each semilocal functional has its own relaxations, and any other method is a single point on those of r²SCAN+rVV10. A barrier is its top over the starting state, so it leaves out the larger climb from any lower structure on the way. On a free path the rows of atoms needn't reverse in step, so its barrier depends on the cell's size. The main method is r²SCAN+rVV10. The other methods have only the saddle that is highest in the main one. Barriers have no measured values. The nearest checks against measurements follow, for r²SCAN+rVV10. The steepest slope of a uniform reversal's energy against its polarisation, on the route where it's least, against the coercive fields along c of (111) HfO2 films with Ce, Y or Zr: 7.7 times as large on 5 values (mark 50%). This missed our marks. Films switch by nuclei and moving walls."], "members": [{"member": "Al", "note": "No value, for a reason that its own record gives."}, {"member": "Y", "note": "Its rows are in step at its top. Its own record lists a doubt. In LDA no saddle was found near the free path's top, so it has no value there.", "r²SCAN+rVV10": 32.8, "r²SCAN": 33.5, "PBEsol": 30.6, "HSE06": 30.6}, {"member": "La", "note": "Not every route had a reversed state to search towards. The free path began as the route across the cation planes. Its own record lists a doubt. In r²SCAN no saddle was found near the free path's top, so it has no value there. On the route across the cation planes, in r²SCAN+rVV10, r²SCAN, PBEsol and LDA, an atom ends on another site than its own, as when it fills a vacancy. That hop is part of the route's energies and of the charge that it moves.", "r²SCAN+rVV10": 79.9, "PBEsol": 77.8, "LDA": 81.0, "HSE06": 88.1}, {"member": "Gd", "note": "Its rows are in step at its top. Its own record lists a doubt. In LDA no saddle was found near the free path's top, so it has no value there.", "r²SCAN+rVV10": 37.3, "r²SCAN": 37.6, "PBEsol": 34.3, "HSE06": 35.3}, {"member": "Ga", "note": "Not every route had a reversed state to search towards.", "r²SCAN+rVV10": 50.6, "r²SCAN": 49.7, "LDA": 49.4, "HSE06": 50.7}, {"member": "Sc", "r²SCAN+rVV10": 24.0, "r²SCAN": 25.2, "PBEsol": 22.0, "LDA": 18.4, "HSE06": 24.0}]}, {"quantity": "the polarisation that reverses by the tetragonal structure, in μC/cm²", "methods_and_checks": ["DFT, from structures that the learned potential PET-MAD proposed. Each semilocal functional has its own relaxations, and any other method is a single point on those of r²SCAN+rVV10. The nearest checks against measurements follow, for r²SCAN+rVV10. The polarisation by the tetragonal route, against spontaneous ones inferred from Y-doped HfO2 films: 12% off on 3 values (mark 20%). This met our marks. That polarisation, against √3 times the remanent one of (111) HfO2 films with Ce, Y or Zr: 2.1 times as large on 5 values (mark 20%); the changes are 46% off; 2 of 2 go the right way. This missed our marks. A remanent value counts only the part of a film that is polar and switches."], "members": [{"member": "Al", "note": "No value, as the reversed state relaxed to a structure nearer to the tetragonal phase."}, {"member": "Y", "note": "Its own record lists a doubt. In LDA, the reversed state of the route by the tetragonal structure relaxed to a structure nearer to the tetragonal phase.", "r²SCAN+rVV10": 37.0, "r²SCAN": 36.3, "PBEsol": 37.5}, {"member": "La", "note": "No value, as the reversed state relaxed to a structure nearer to the tetragonal phase."}, {"member": "Gd", "note": "Its own record lists a doubt. In LDA, the reversed state of the route by the tetragonal structure relaxed to a structure nearer to the tetragonal phase.", "r²SCAN+rVV10": 36.7, "r²SCAN": 35.7, "PBEsol": 37.1}, {"member": "Ga", "note": "No value, as the reversed state relaxed to a structure nearer to the tetragonal phase."}, {"member": "Sc", "r²SCAN+rVV10": 42.3, "r²SCAN": 41.2, "PBEsol": 42.9}]}, {"quantity": "the polarisation that reverses across the cation planes, in μC/cm²", "methods_and_checks": ["DFT, from structures that the learned potential PET-MAD proposed. Each semilocal functional has its own relaxations, and any other method is a single point on those of r²SCAN+rVV10. The nearest checks against measurements follow, for r²SCAN+rVV10. The polarisation by the tetragonal route, against spontaneous ones inferred from Y-doped HfO2 films: 12% off on 3 values (mark 20%). This met our marks. That polarisation, against √3 times the remanent one of (111) HfO2 films with Ce, Y or Zr: 2.1 times as large on 5 values (mark 20%); the changes are 46% off; 2 of 2 go the right way. This missed our marks. A remanent value counts only the part of a film that is polar and switches."], "members": [{"member": "Al", "note": "No value, as the reversed state distorted past our own limits for counting it as that phase, or changed its variant."}, {"member": "Y", "r²SCAN+rVV10": 70.4, "r²SCAN": 70.6, "PBEsol": 70.2, "LDA": 71.6}, {"member": "La", "note": "Its own record lists a doubt. On the route across the cation planes, in r²SCAN+rVV10, r²SCAN, PBEsol and LDA, an atom ends on another site than its own, as when it fills a vacancy. That hop is part of the route's energies and of the charge that it moves.", "r²SCAN+rVV10": 68.3, "r²SCAN": 69.2, "PBEsol": 69.6, "LDA": 70.1}, {"member": "Gd", "r²SCAN+rVV10": 69.4, "r²SCAN": 69.9, "PBEsol": 69.5, "LDA": 70.6}, {"member": "Ga", "note": "Its own record lists a doubt. On the route across the cation planes, in r²SCAN+rVV10, r²SCAN, PBEsol and LDA, an atom ends on another site than its own, as when it fills a vacancy. That hop is part of the route's energies and of the charge that it moves.", "r²SCAN+rVV10": 76.4, "r²SCAN": 77.6, "PBEsol": 75.8, "LDA": 75.8}, {"member": "Sc", "r²SCAN+rVV10": 72.9, "r²SCAN": 73.1, "PBEsol": 72.6, "LDA": 75.8}], "agreement": {"margin": 0.3, "all methods": {"on_each_member's_sign": {"agree": 5, "disagree": 0}, "on_each_pair's_order": {"agree": 8, "disagree": 0, "too_close_to_tell": 2}}, "r²SCAN against r²SCAN+rVV10": {"on_each_member's_sign": {"agree": 5, "disagree": 0}, "on_each_pair's_order": {"agree": 10, "disagree": 0}, "mean_difference": 0.6, "mean_absolute_difference_as_percent_of_the_mean_size": 0.8, "mean_absolute_difference_in_changes_between_members_as_percent_of_their_mean_size": 13.7}, "PBEsol against r²SCAN+rVV10": {"on_each_member's_sign": {"agree": 5, "disagree": 0}, "on_each_pair's_order": {"agree": 9, "disagree": 0, "too_close_to_tell": 1}, "mean_difference": 0.06, "mean_absolute_difference_as_percent_of_the_mean_size": 0.7, "mean_absolute_difference_in_changes_between_members_as_percent_of_their_mean_size": 21.3}, "LDA against r²SCAN+rVV10": {"on_each_member's_sign": {"agree": 5, "disagree": 0}, "on_each_pair's_order": {"agree": 9, "disagree": 0, "too_close_to_tell": 1}, "mean_difference": 1.3, "mean_absolute_difference_as_percent_of_the_mean_size": 2.2, "mean_absolute_difference_in_changes_between_members_as_percent_of_their_mean_size": 38.6}}}]}